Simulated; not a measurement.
{"title": "The resistivity that dilute Cl adds to NiSi", "method": "Plane-wave PAW DFT in our DFT code, at 570 eV with a Fermi–Dirac smearing of 0.1 eV. In a small cell of 64 sites, r²SCAN relaxed each defect from one or more shaken starts with no symmetry, and the lowest end was searched for lower electronic and magnetic states in each functional but LAK, which is run without spin, and only where r²SCAN finds no moment. A moment that gains under 0.01 eV is dropped. That form, and up to two within 0.2 eV of it, were then relaxed with their symmetry held in a large cell of 192 sites at the crystal's own lattice, which chose between them. The resistivity is that of a lone defect in the infinite metal, to all orders in the large cell's self-consistent potential (on 3×3×3 k-points), and is averaged over its equivalent sites and orientations. One at.% is one defect for each 100 of the crystal's atoms. Between the sites, a separate search in that small cell began from the host's own relaxed interstitials, with the guest in the place of a neighbouring host atom. Up to five of its lowest new ends were further starts, and were ranked in the large cell too. One is taken if it's lower by about 0.02 eV or more. At the Ni site, a separate search in that small cell began with the guest in holes beside the empty site, or in the place of an unlike neighbour that had moved onto it. A few of its lowest new ends were further starts, and were ranked in the large cell too. One is taken if it's lower by about 0.02 eV or more. At the Ni site, a lower form of another sort, with the guest well off that site or a host atom off its own, is given separately, as a pair. Its gain is from the final runs, while the energies of the next lowest ends are the relaxations', so the two can differ. PBEsol, RPBE and LAK take the same structure, scaled to their own volume of the crystal. It's the cold, dilute limit, with no phonons, clusters or Kondo effect, and with no spin–orbit coupling unless that is named.", "our tests": "In our r²SCAN tests on about ten symmetric defects in six good metals, a denser mesh or a smearing of 0.04 eV changed the resistivity by at most 2%, and a cell of half the size by at most 4% (or 5% for one very weak scatterer). On 28 impurities' places, about twice as many fresh starts of the same kinds found nothing lower by more than about 0.01 eV, but other kinds of start often did. The functionals' spread is no bound on the error. Every guest between the sites also had a separate search, which began with it in a host atom's place. That found a lower form for about one in twelve, all in compounds, and their records give that form or tell of it. About half of all the guests between the sites also had a wider search in VASP, which led to a form lower than ours for about 4% of them, so some of the rest probably have one too. Where H, B, C, N, O, F, P, S, Cl or Ar stands for a host atom, it was also searched from farther off that site. That found a lower form or pair at about one site in five, as their records say. Other guests had that search only in a few roomy hosts. About 600 of the searched sites also had a wider search in VASP, which led to a still lower form or pair at about 4% of them, so some of the rest probably have one too.", "lab check": "This method passed its lab check on elemental metals. The main method differed from the measured residual resistivities of 67 solutes and vacancies, in 12 elemental metals, by 30% on average, where our limit for passing is 35%. The 6 vacancies were off by a factor of 1.6 on average (5 too high), and the 12 solutes in cobalt by a factor of 1.6 on average (11 too low). The worst was a magnetic solute, too low by a factor of 4.9 in r²SCAN, but within a quarter in three other functionals. The main method differed from 6 less certain values, among them Ru's only two, by a factor of 2.3 on average. We found no measurement for Rh, Ir or a compound.", "host": {"formula": "NiSi", "structure": "MnP type", "space group": "Pnma (62)", "a, b and c in r²SCAN, Å": [5.112, 3.343, 5.573]}, "defects": [{"defect": "Cl as an extra atom that has pushed Si off its site", "the added resistivity in the dilute limit, in µΩ·cm per at.%, as a mean over directions": {"r²SCAN": 52.0, "PBEsol": 51.0, "RPBE": 51.8, "LAK": 53.0}, "the methods' range, as % of their mean": 4, "that resistivity along each axis, in r²SCAN": {"a": 43.2, "b": 53.5, "c": 59.2}, "that resistivity from the small cell, in r²SCAN": {"relaxed": 52.8}, "the relaxed defect, in r²SCAN": {"nearest atoms' distances from it, Å (and those of their sites in the perfect crystal)": ["1 Ni at 2.23 (2.02)", "2 Ni at 2.25 (2.09)", "1 Si at 2.57 (0.45)", "2 Ni at 2.67 (2.48)"], "largest move of a host atom, Å": 2.25, "its distance from the nearest site, which is Si's, Å": 0.45, "host atoms that moved over 1 Å": ["Ni by 1.84 Å, to 1.84 Å from the nearest site, which is its own", "Si by 2.25 Å, to 0.36 Å from the nearest site, which is Ni's"], "swelling of the crystal at a fixed number of sites, Å³, from the stress": 27.3, "Bader charge, e": -0.61, "host atoms' median Bader charges, e": {"Ni": -0.53, "Si": 0.53}}, "search": {"starts": 9, "of which ended in this form": 1, "next lowest ends, in r²SCAN": [{"eV higher, in the large cell": 0.01, "nearest atoms": {"Ni": 5, "Si": 3}, "shortest distance, Å": 2.33}, {"eV higher, in the large cell": 0.53, "nearest atoms": {"Ni": 2, "Si": 4}, "shortest distance, Å": 2.2}, {"eV higher, in the large cell": 0.56, "nearest atoms": {"Ni": 3, "Si": 2}, "shortest distance, Å": 2.11}]}, "doubts": ["Some of these results are doubtful; see the notes after them."], "notes_on_the_results": {"doubts": ["A host atom has moved 2.25 Å from its site, so the method is less reliable for it.", "Another form lies within 0.04 eV, and may be the real one."]}}, {"defect": "Cl bound to a vacancy on the Ni site", "the added resistivity in the dilute limit, in µΩ·cm per at.%, as a mean over directions": {"r²SCAN": 30.2, "PBEsol": 29.9, "RPBE": 30.2, "LAK": 30.7}, "the methods' range, as % of their mean": 3, "that resistivity along each axis, in r²SCAN": {"a": 17.3, "b": 30.1, "c": 43.3}, "that resistivity from the small cell, in r²SCAN": {"relaxed": 30.5, "with the host's atoms left on their sites": 35.5}, "the relaxed defect, in r²SCAN": {"nearest atoms' distances from it, Å (and those of their sites in the perfect crystal)": ["1 Ni at 2.16 (1.92)", "2 Si at 2.28 (1.99)"], "largest move of a host atom, Å": 0.93, "distance from the site's middle, Å": 0.73, "swelling of the crystal at a fixed number of sites, Å³, from the stress": 17.2, "Bader charge, e": -0.88, "host atoms' median Bader charges, e": {"Ni": -0.53, "Si": 0.53}}, "search": {"starts": 3, "of which ended in this form": 2, "next lowest ends, in r²SCAN": [{"eV higher, in the large cell": 0.14, "nearest atoms": {"Ni": 1, "Si": 5}, "shortest distance, Å": 2.18}]}, "doubts": ["Some of these results are doubtful; see the notes after them."], "notes_on_the_results": {"doubts": ["A host atom has moved 0.93 Å from its site, so the name says only how the defect began, and the method is less reliable for it.", "In r²SCAN it's only metastable, since the same atoms are 0.25 eV lower as a pair: Cl on one of Si's sites, near Si on the Ni site."]}}, {"defect": "Cl on the Si site", "the added resistivity in the dilute limit, in µΩ·cm per at.%, as a mean over directions": {"r²SCAN": 36.4, "PBEsol": 35.6, "RPBE": 36.2, "LAK": 37.1}, "the methods' range, as % of their mean": 4, "that resistivity along each axis, in r²SCAN": {"a": 33.0, "b": 31.3, "c": 44.9}, "that resistivity from the small cell, in r²SCAN": {"relaxed": 36.1, "with the host's atoms left on their sites": 33.4}, "the relaxed defect, in r²SCAN": {"nearest atoms' distances from it, Å (and those of their sites in the perfect crystal)": ["1 Ni at 2.22 (2.06)", "2 Ni at 2.32 (2.21)", "1 Ni at 2.54 (2.49)", "2 Ni at 2.56 (2.44)"], "largest move of a host atom, Å": 0.18, "distance from the site's middle, Å": 0.29, "swelling of the crystal at a fixed number of sites, Å³, from the stress": 7.8, "Bader charge, e": -0.57, "host atoms' median Bader charges, e": {"Ni": -0.52, "Si": 0.52}}, "search": {"starts": 2, "of which ended in this form": 2}}], "lower pairs": [{"defect": "Cl on one of Si's sites, near Si on the Ni site", "the added resistivity in the dilute limit, in µΩ·cm per at.%, as a mean over directions": {"r²SCAN": 40.9, "PBEsol": 40.3, "RPBE": 40.5, "LAK": 41.5}, "the methods' range, as % of their mean": 3, "its energy less that of Cl bound to a vacancy on the Ni site, which has the same atoms, eV": {"r²SCAN": -0.25, "PBEsol": -0.15, "RPBE": -0.18}, "that resistivity along each axis, in r²SCAN": {"a": 36.3, "b": 35.6, "c": 50.8}, "that resistivity from the small cell, in r²SCAN": {"relaxed": 41.1}, "the relaxed defect, in r²SCAN": {"nearest atoms' distances from it, Å (and those of their sites in the perfect crystal)": ["1 Ni at 2.22 (2.02)", "1 Ni at 2.30 (2.17)", "1 Ni at 2.31 (2.16)", "1 Ni at 2.59 (2.52)", "1 Ni at 2.61 (2.47)", "1 Si at 2.77 (0.35)"], "largest move of a host atom, Å": 2.61, "distance from the site's middle, Å": 2.46, "its distance from the nearest site, which is Si's, Å": 0.35, "host atoms that moved over 1 Å": ["Si by 2.61 Å, to 0.31 Å from the nearest site, which is Ni's"], "swelling of the crystal at a fixed number of sites, Å³, from the stress": 13.9, "Bader charge, e": -0.59, "host atoms' median Bader charges, e": {"Ni": -0.52, "Si": 0.52}}, "search": {"starts": 5, "of which ended in this form": 1, "next lowest ends, in r²SCAN": [{"eV higher, in the large cell": 0.01, "nearest atoms": {"Si": 1, "Ni": 3}, "shortest distance, Å": 2.23}, {"eV higher, in the large cell": 0.1, "nearest atoms": {"Ni": 5, "Si": 1}, "shortest distance, Å": 2.25}, {"eV higher, in the large cell": 0.26, "nearest atoms": {"Ni": 1, "Si": 2}, "shortest distance, Å": 2.16}]}, "doubts": ["Some of these results are doubtful; see the notes after them."], "notes_on_the_results": {"doubts": ["Another form lies within 0.04 eV, and may be the real one."]}}], "where it sits": {"about": "Each place's energy over the lowest one's, in eV, with any host atom that it replaces returned to the crystal. Vibrations are left out, and this doesn't say how much dissolves. Those of the lower pairs that have a displaced host atom are left out of all this, and can be the lowest near a bound. The energies depend on the host's chemical potentials, and are given at the two outer bounds, where one of its own point defects costs nothing. A compound that forms a second phase first can stop an eV or more short of either. A functional is left out if those defects lack it, or if in it they would form by themselves. A place that is lowest at both bounds is lowest at any composition, and otherwise these don't settle it.", "at the bound that is rich in Ni": {"as an extra atom that has pushed Si off its site": {"r²SCAN": 3.33, "PBEsol": 3.34, "RPBE": 2.95}, "bound to a vacancy on the Ni site": {"r²SCAN": 3.79, "PBEsol": 3.63, "RPBE": 3.33}, "on the Si site": {"r²SCAN": 0.0, "PBEsol": 0.0, "RPBE": 0.0}}, "at the bound that is rich in Si": {"as an extra atom that has pushed Si off its site": {"r²SCAN": 1.65, "PBEsol": 1.78, "RPBE": 1.49}, "bound to a vacancy on the Ni site": {"r²SCAN": 0.0, "PBEsol": 0.0, "RPBE": 0.0}, "on the Si site": {"r²SCAN": 0.42, "PBEsol": 0.5, "RPBE": 0.42}}, "halfway between those": {"as an extra atom that has pushed Si off its site": {"r²SCAN": 2.28, "PBEsol": 2.31, "RPBE": 2.01}, "bound to a vacancy on the Ni site": {"r²SCAN": 1.69, "PBEsol": 1.57, "RPBE": 1.46}, "on the Si site": {"r²SCAN": 0.0, "PBEsol": 0.0, "RPBE": 0.0}}}, "series": ["The resistivity of Cl between the sites in conductors for wiring", "The resistivity of foreign atoms between the sites of NiSi", "The resistivity of Cl in place of an atom in conductors for wiring", "The resistivity of foreign atoms on the Ni site of NiSi", "The resistivity of foreign atoms on the Si site of NiSi", "The resistivity of Cl paired with a vacancy or a displaced atom in conductors for wiring"], "structures, in r²SCAN": {"crystal": {"primitive vectors, Å": [[0.0, -3.3428, 0.0], [-5.1118, 0.0, 0.0], [0.0, 0.0, -5.5733]], "atoms, Å": ["Ni -5.0729 -2.5071 -1.7332", "Ni -2.5949 -0.8357 -4.5198", "Ni -0.039 -0.8357 -3.8401", "Ni -2.517 -2.5071 -1.0535", "Si -4.1978 -2.5071 -5.1098", "Si -3.47 -0.8357 -2.3232", "Si -0.914 -0.8357 -0.4635", "Si -1.6419 -2.5071 -3.2501"], "supercell, in primitive vectors": [[-3, 2, 0], [-3, -2, 0], [3, 0, 2]]}, "Cl as an extra atom that has pushed Si off its site": {"place in the crystal, Å": [-9.03, 5.85, -2.243], "nearest atoms, from there": ["Cl 0 0 0", "Ni -1.393 0 -1.735", "Ni -1.208 1.794 0.612", "Ni -1.208 -1.794 0.612", "Si 1.579 0 -2.029", "Ni 1.479 1.804 1.29", "Ni 1.479 -1.804 1.29", "Si -2.141 0 1.846", "Si 2.276 1.885 -0.906", "Si 2.276 -1.885 -0.906", "Si -0.258 -1.708 2.765", "Si -0.258 1.708 2.765", "Si 0.435 -3.379 -0.039", "Si 0.435 3.379 -0.039", "Si -2.848 -1.687 -1.004", "Si -2.848 1.687 -1.004", "Si 2.98 0 1.782", "Si -0.262 1.986 -2.909", "Si -0.262 -1.986 -2.909", "Ni 1.317 0 3.299", "Ni 0.092 0 -3.647", "Ni -1.265 -3.401 -1.55", "Ni -1.265 3.401 -1.55", "Ni -1.233 0 3.996", "Ni 3.9 0 -1.649", "Ni -3.714 -1.653 1.195", "Ni -3.714 1.653 1.195"]}, "Cl bound to a vacancy on the Ni site": {"place in the crystal, Å": [-5.073, -2.507, -1.733], "nearest atoms, from there": ["Cl -0.694 0 0.226", "Si 1.647 -1.721 -0.606", "Si 1.647 1.721 -0.606", "Si -1.008 1.912 1.429", "Si -1.008 -1.912 1.429", "Ni 2.563 0 0.679", "Si 1.123 0 2.446", "Si -1.463 0 -2.425", "Ni -0.037 1.823 -2.191", "Ni -0.037 -1.823 -2.191", "Ni -2.779 0 0.78", "Ni 0.022 -3.326 0.007", "Ni 0.022 3.326 0.007", "Si 0.903 0 -3.319", "Si 3.406 0 -1.507", "Ni -0.062 -1.661 3.463", "Ni -0.062 1.661 3.463", "Si -3.525 1.65 -0.615", "Si -3.525 -1.65 -0.615", "Si -1.671 3.363 -1.489", "Si -1.671 -3.363 -1.489", "Ni 2.483 -1.681 -2.797", "Ni 2.483 1.681 -2.797", "Si 0.927 3.355 2.202", "Si 0.927 -3.355 2.202", "Ni 2.54 1.733 2.789", "Ni 2.54 -1.733 2.789"]}, "Cl on the Si site": {"place in the crystal, Å": [-4.198, -2.507, -5.11], "nearest atoms, from there": ["Cl 0.286 0 0.001", "Ni 1.736 0 -1.685", "Ni -0.93 0 -2.234", "Ni -1.034 1.755 1.321", "Ni -1.034 -1.755 1.321", "Ni 1.638 -1.76 0.663", "Ni 1.638 1.76 0.663", "Si -1.882 -1.713 -0.944", "Si -1.882 1.713 -0.944", "Si -2.56 0 1.869", "Si 2.573 0 1.908", "Si -0.013 -3.337 0.003", "Si -0.013 3.337 0.003", "Si 0.696 -1.692 2.821", "Si 0.696 1.692 2.821", "Si 0.729 1.677 -2.857", "Si 0.729 -1.677 -2.857", "Ni -0.88 0 3.375", "Ni -3.416 0 -1.505", "Si 3.299 1.681 -0.929", "Si 3.299 -1.681 -0.929", "Ni -3.524 1.674 0.6", "Ni -3.524 -1.674 0.6", "Ni 1.678 3.316 -1.523", "Ni 1.678 -3.316 -1.523", "Ni -0.875 3.335 -2.205", "Ni -0.875 -3.335 -2.205"]}, "Cl on one of Si's sites, near Si on the Ni site": {"place of the site that lost its atom, Å": [-5.073, -2.507, -1.733], "nearest atoms, from there": ["Si 0.164 0.194 -0.169", "Si -0.961 1.694 1.328", "Si -1.755 0.033 -1.616", "Cl -1.304 -1.664 1.264", "Si 1.668 -1.777 -0.62", "Ni 2.464 0.026 0.615", "Si 0.958 0.029 2.363", "Ni -0.074 -1.638 -2.058", "Si 1.757 1.848 -0.693", "Ni -2.612 0.105 0.57", "Ni -0.038 1.685 -2.115", "Ni 0.013 3.334 0.001", "Ni 0.082 -3.449 -0.049", "Si 0.888 0.009 -3.402", "Si 3.443 0.004 -1.546", "Ni -0.09 1.69 3.485", "Ni -0.036 -1.699 3.523", "Si -3.538 -1.686 -0.634", "Si -3.531 1.717 -0.632", "Si -1.673 3.352 -1.514", "Ni 2.448 -1.691 2.759", "Si -1.644 -3.381 -1.548", "Ni 2.47 -1.671 -2.791", "Ni 2.483 1.704 2.773", "Si 0.879 3.356 2.19", "Ni 2.507 1.696 -2.828", "Si 0.907 -3.401 2.207", "Ni -2.593 -3.445 0.602", "Ni -2.695 -1.7 2.993", "Si -1.689 -0.002 4.128", "Si -0.945 -5.016 1.274", "Si -1.684 -3.373 4.139"]}}, "run_times": ["r²SCAN relaxation of the perfect crystal in our DFT code (8 atoms): 19 s on 8 vCPUs (AMD EPYC).", "r²SCAN relaxations from several starts, without symmetry, in our DFT code, 9 runs (64 to 65 atoms): 316 to 2,697 s each on 16 vCPUs (AMD EPYC, AMD EPYC 9755, Intel Xeon).", "r²SCAN relaxation in our DFT code, 10 runs (192 to 193 atoms): 280 to 782 s each on 16 vCPUs (AMD EPYC, AMD EPYC 9755, Intel Xeon).", "r²SCAN search for lower electronic states in our DFT code, 4 runs (64 to 65 atoms): 336 to 584 s each on 16 vCPUs (AMD EPYC, AMD EPYC 9755).", "PBEsol stresses of the perfect crystal, for its volume, in our DFT code (8 atoms): 35 s on 8 vCPUs (AMD EPYC).", "PBEsol search for lower electronic states in our DFT code, 4 runs (64 to 65 atoms): 179 to 237 s each on 16 vCPUs (AMD EPYC, AMD EPYC 9755).", "RPBE stresses of the perfect crystal, for its volume, in our DFT code (8 atoms): 35 s on 8 vCPUs (AMD EPYC).", "RPBE search for lower electronic states in our DFT code, 4 runs (64 to 65 atoms): 211 to 271 s each on 16 vCPUs (AMD EPYC, Intel Xeon, Intel Xeon 6975P-C).", "r²SCAN residual resistivity in our DFT code, 10 runs (64 to 193 atoms): 147 to 1,024 s each on 16 vCPUs (AMD EPYC, Intel Xeon).", "PBEsol residual resistivity in our DFT code, 3 runs (192 to 193 atoms): 249 to 397 s each on 16 vCPUs (AMD EPYC).", "RPBE residual resistivity in our DFT code, 3 runs (192 to 193 atoms): 268 to 454 s each on 16 vCPUs (AMD EPYC).", "LAK stresses of the perfect crystal, for its volume, in our DFT code (8 atoms): 39 s on 8 vCPUs (AMD EPYC).", "LAK residual resistivity in our DFT code, 4 runs (192 to 193 atoms): 490 to 755 s each on 16 vCPUs (AMD EPYC, Intel Xeon).", "r²SCAN single point on the perfect supercell in our DFT code, 2 runs (64 to 192 atoms): 13 to 29 s each on 16 vCPUs (AMD EPYC).", "PBEsol single point on the perfect supercell in our DFT code (192 atoms): 24 s on 16 vCPUs (AMD EPYC).", "RPBE single point on the perfect supercell in our DFT code (192 atoms): 25 s on 16 vCPUs (AMD EPYC).", "r²SCAN stresses of the perfect crystal, for its volume, in our DFT code (8 atoms): 59 s on 8 vCPUs (AMD EPYC).", "PBEsol residual resistivity in our DFT code, in which at least one calculation stopped for want of memory: 295 s on 16 vCPUs (AMD EPYC).", "PBEsol residual resistivity in our DFT code (192 atoms): 24 s on one H100.", "RPBE residual resistivity in our DFT code, in which at least one calculation stopped for want of memory: 245 s on 16 vCPUs (AMD EPYC).", "RPBE residual resistivity in our DFT code (192 atoms): 21 s on one H100."]}